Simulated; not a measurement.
{"formula": "RbAuS", "space_group": "Cmcm", "property": "orbital make-up of the electronic states", "method": {"name": "r²SCAN+rVV10, with Löwdin's projections of the states", "program": "our DFT code", "known_error": "In our tests on 61 crystals, our DFT code and VASP agreed within 0.05 eV on a centre and 1 point on a share nine times in ten, but another choice of orbitals often changes a share by 10 to 60% of itself, and typically moves a centre by 0.1 eV, or by 0.3 for an early metal's d and 0.7 for a metal's p."}, "notes": ["Our DFT code projects the states on free atoms' orbitals, made orthogonal by Löwdin's method, and our own script averages over energy, so counts and shares are approximate.", "A shell's centre is the mean energy of the middle 80% of its filled states, over all its element's atoms, and its marks are the means around their 10% and 90% points. Its count includes its share of the bonds, so a formally empty shell has one too.", "Energies are from the valence-band top, and states are counted down to −12 eV, or −17 for Rb 4p and S 3p. A shell may have gaps between its marks, so its centre is a mean and needn't be a level. Weight in a distant band can pull a mark far out, and the centre too.", "The shares of the highest filled and the lowest empty state are means over any states that are degenerate with them. Those within 0.3 eV can differ, since a flatter band nearby can outweigh that state.", "These states are calculated without spin–orbit coupling, which would split Au 5d and Rb 4p.", "The remaining notes are on the crystal's structure and ground state.", "The gap in r²SCAN+rVV10 is typically 20 to 30% too narrow, by our tests.", "With spin–orbit coupling a gap in r²SCAN+rVV10 is usually too narrow, so it needn't be nearer the real one than the gap without."], "caution": "Some of these results are doubtful; see the notes after them.", "values": {"filled_shells": {"Rb 4p": {"electrons_per_atom": 6.0, "centre_eV": -11.03, "lower_mark_eV": -11.3, "upper_mark_eV": -10.8}, "Au 5d": {"electrons_per_atom": 9.6, "centre_eV": -3.47, "lower_mark_eV": -5.0, "upper_mark_eV": -2.0}, "S 3p": {"electrons_per_atom": 5.0, "centre_eV": -2.64, "lower_mark_eV": -5.6, "upper_mark_eV": -0.6}}, "shares_within_0.3_eV_of_the_valence_band_top_percent": {"S 3p": 72, "Au 5d": 24, "the rest": 4}, "shares_within_0.3_eV_of_the_conduction_band_bottom_percent": {"S 3p": 6, "Au 5d": 5, "the rest": 89}, "shares_of_the_highest_filled_state_percent": {"S 3p": 76, "Au 5d": 22, "the rest": 2}, "shares_of_the_lowest_empty_state_percent": {"Au 5d": 3, "S 3p": 3, "the rest": 94}}, "structure": {"cell": {"a": 6.547, "b": 8.117, "c": 6.502}, "sites": [["Rb", "4c", 0, 0.3756, 0.25], ["Au", "4a", 0, 0, 0], ["S", "4c", 0, 0.7962, 0.25]], "relaxed_in": "r²SCAN+rVV10", "starting_structure": "a measured one from the Crystallography Open Database"}, "ground_state": {"method": "r²SCAN+rVV10", "program": "our DFT code", "energy_above_hull_meV_per_atom": 0, "magnetic_order": "none"}, "notes_on_the_results": {"notes": ["The highest energy at which Rb 4p holds most of the states is −10.68 eV, and the next band begins 4.50 eV above that.", "The rest of the states lies in shells that aren't named, such as most elements' outer s, or in no orbital, as between the atoms. At the conduction-band bottom it is so large that the named shells are a poor description. Most metals' empty p shells aren't projected on, so their neighbours' counts and shares take in part of that weight.", "The remaining notes are on the crystal's structure and ground state.", "Learned potentials relaxed some other structures of this formula and put them higher, and DFT didn't calculate them, so one may still be lower."]}, "run_times": {"this_property": ["Our DFT code, r²SCAN+rVV10 single point with density of states (6 atoms, 100 k-points, 1,089-point k-mesh for the density of states): 10 s on 16 vCPUs (AMD EPYC)."]}}